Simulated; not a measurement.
{"formula": "CaWO4", "space_group": "I4_1/a", "property": "sound speeds, the Debye temperature, and rough estimates of the thermal conductivity", "method": {"name": "Christoffel's equation for sound, starting from the crystal as relaxed in r²SCAN", "program": "dft", "run_in": "r²SCAN", "by_quantity": ["Debye temperature, longitudinal speed of sound, transverse speed of sound: r²SCAN, from the elastic constants"], "in_general": "The elastic constants, from strained cells in the ground state's own method, give the speeds and the Debye temperature. Cahill's model gives the conductivity of a glass, and Slack's formula a rough one for the crystal, with no scattering calculated and the anharmonicity guessed from Poisson's ratio. In our test on 51 measured crystals, with r²SCAN's elastic constants, Slack's was typically off by a factor of 2.6, either way. The ground state's own program gives the stresses. Our own scripts fit the elastic constants to them, and apply the published formulas."}, "structure": {"origin_choice": 2, "cell": {"a": 5.241, "c": 11.345}, "sites": [["Ca", "4a", 0, 0.25, 0.125], ["W", "4b", 0, 0.25, 0.625], ["O", "16f", 0.1539, 0.0086, 0.7109]], "relaxed_in": "r²SCAN", "starting_structure": "a measured one from the Crystallography Open Database"}, "values": {"longitudinal_sound_speed_of_a_polycrystal_in_km/s": 4.71, "shear_sound_speed_of_a_polycrystal_in_km/s": 2.5, "Debye_mean_of_the_sound_speeds_in_km/s": 2.77, "highest_sound_speed_in_any_direction_in_km/s": 5.28, "lowest_sound_speed_in_any_direction_in_km/s": 1.98, "acoustic_impedance_of_a_polycrystal_in_MRayl": 28.9, "Debye_temperature_from_the_elastic_constants_in_K": 351, "least_lattice_thermal_conductivity_at_300_K_by_Cahill's_model_in_W/(m_K)": 0.89, "lattice_thermal_conductivity_at_300_K_by_Slack's_formula_in_W/(m_K)": 3.0}, "notes_on_the_results": {"notes": ["Sound, from the elastic constants by the DFT code's r²SCAN: in a polycrystal 4.71 km/s lengthwise and 2.50 in shear, from a bulk modulus of 84.7 GPa, a shear modulus of 38.4 GPa and a density of 6.14 g/cm³. Its acoustic impedance is 28.9 MRayl.", "The three waves' speeds in km/s are 5.04, 2.53 and 2.35 along a; 4.68, 2.35 and 2.35 along c. Over all directions they range from 1.98 to 5.28.", "Debye temperature: 351 K, from a mean speed of 2.77 km/s, which is over the single crystal's directions and weights the slowest waves most.", "Cahill's model gives 0.89 W/(m K) at 300 K for the conductivity that its lattice would have as a glass, which is roughly the least that it could have.", "Slack's formula gives 3 W/(m K) at 300 K, for 12 atoms in the primitive cell and a Grüneisen parameter of 1.79, which is only guessed from Poisson's ratio, 0.30. No scattering of phonons was calculated."]}, "run_times": {"this_calculation": ["r²SCAN relaxation in a fixed cell for the elastic constants, 5 runs (12 atoms, 128 k-points): from 6 s (2 steps) to 29 s (6 steps) on 16 vCPUs (Intel Xeon), summing to 93 s."]}}